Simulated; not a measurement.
{"formula": "TaZn2", "space_group": "P6_3/mmc", "property": "phonon spectrum", "method": {"name": "harmonic phonons by finite displacements in r²SCAN", "program": "The DFT code for the forces and phonopy 4.13 for the interpolation, with our own scripts for the force constants and sums", "known_error": "In our tests on crystals that r²SCAN makes metals without moments, the entropy at 298 K was typically 2% from the measured one and at worst 13% too low (13 crystals), the highest optical frequency at Γ, without any longitudinal shift, typically 4% and at worst 14% (14), and the zone's boundary wasn't tested."}, "notes": ["The force constants are from frozen waves at 4 distinct wavevectors, on a superlattice that is at least 10 Å across.", "The electrons are smeared by 0.15 eV, which weakens any anomaly that comes from the Fermi surface.", "The sums over the modes are given whether or not the crystal survives to each temperature, and leave out anharmonicity, thermal expansion and the electrons' part.", "The k-points can move a metal's low modes far: in our tests a denser mesh raised one by half in one metal, and made a large imaginary one real in another.", "An instability that the Fermi surface causes between the calculated wavevectors could be missed, as could a weak one to a uniform strain.", "The Debye temperature is that of a Debye spectrum with the same mean frequency, and can lie far from the usual one, which rests on the sound waves.", "The dispersion's lines are in the reciprocal axes of the conventional cell, and run from Γ up to the wave that doubles the primitive cell. A point with * is interpolated, which is least sure for the lowest branches, and can make a real mode imaginary.", "The values leave out spin–orbit coupling."], "values": {"has_imaginary_modes": false, "highest_frequency_cm-1": 323, "optical_frequencies_at_gamma_cm-1": [94, 94, 101, 101, 111, 114, 120, 120, 132, 139, 139, 147, 147, 148, 149, 151, 152, 152, 163, 163, 167, 167, 193, 211, 211, 212, 234, 234, 241, 241, 270, 309, 323], "frequencies_at_zone_boundary_cm-1": {"A": [58, 58, 58, 58, 99, 99, 113, 113, 120, 120, 120, 120, 137, 137, 137, 137, 144, 144, 153, 153, 153, 153, 157, 157, 196, 196, 196, 196, 239, 239, 239, 239, 249, 249, 318, 318], "M": [93, 96, 97, 99, 108, 111, 121, 121, 124, 124, 125, 128, 128, 129, 136, 138, 140, 146, 156, 164, 169, 174, 179, 185, 187, 191, 207, 208, 211, 213, 218, 231, 258, 267, 284, 296], "L": [100, 100, 108, 108, 109, 109, 114, 114, 127, 127, 127, 127, 130, 130, 135, 135, 143, 143, 152, 152, 166, 166, 185, 185, 198, 198, 205, 205, 213, 213, 223, 223, 260, 260, 291, 291]}, "dispersion_cm-1": {"(ζ, 0, 0)": {"ζ = 0": [0, 0, 0, 94, 94, 101, 101, 111, 114, 120, 120, 132, 139, 139, 147, 147, 148, 149, 151, 152, 152, 163, 163, 167, 167, 193, 211, 211, 212, 234, 234, 241, 241, 270, 309, 323], "ζ = 1/4*": [51, 56, 88, 101, 105, 105, 117, 118, 120, 122, 123, 126, 134, 135, 135, 140, 143, 145, 153, 157, 162, 163, 174, 175, 175, 190, 211, 211, 215, 223, 231, 238, 243, 269, 298, 312], "ζ = 1/2": [93, 96, 97, 99, 108, 111, 121, 121, 124, 124, 125, 128, 128, 129, 136, 138, 140, 146, 156, 164, 169, 174, 179, 185, 187, 191, 207, 208, 211, 213, 218, 231, 258, 267, 284, 296]}, "(ζ, ζ, 0)": {"ζ = 0": [0, 0, 0, 94, 94, 101, 101, 111, 114, 120, 120, 132, 139, 139, 147, 147, 148, 149, 151, 152, 152, 163, 163, 167, 167, 193, 211, 211, 212, 234, 234, 241, 241, 270, 309, 323], "ζ = 1/3*": [104, 107, 107, 107, 107, 110, 110, 117, 119, 121, 130, 130, 134, 134, 137, 141, 141, 148, 158, 158, 163, 174, 174, 187, 187, 187, 200, 210, 210, 216, 216, 239, 266, 277, 277, 278], "ζ = 1/2": [93, 96, 97, 99, 108, 111, 121, 121, 124, 124, 125, 128, 128, 129, 136, 138, 140, 146, 156, 164, 169, 174, 179, 185, 187, 191, 207, 208, 211, 213, 218, 231, 258, 267, 284, 296]}, "(0, 0, ζ)": {"ζ = 0": [0, 0, 0, 94, 94, 101, 101, 111, 114, 120, 120, 132, 139, 139, 147, 147, 148, 149, 151, 152, 152, 163, 163, 167, 167, 193, 211, 211, 212, 234, 234, 241, 241, 270, 309, 323], "ζ = 1/4*": [30, 30, 52, 80, 80, 109, 109, 112, 114, 126, 126, 131, 133, 133, 140, 147, 147, 149, 149, 149, 149, 156, 156, 176, 181, 181, 207, 207, 229, 236, 236, 241, 241, 264, 313, 322], "ζ = 1/2": [58, 58, 58, 58, 99, 99, 113, 113, 120, 120, 120, 120, 137, 137, 137, 137, 144, 144, 153, 153, 153, 153, 157, 157, 196, 196, 196, 196, 239, 239, 239, 239, 249, 249, 318, 318]}}, "density_of_states": {"bin_width_cm-1": 20, "percent_of_modes": [0, 0, 1, 2, 5, 14, 23, 11, 9, 7, 10, 6, 3, 3, 3, 2, 0]}, "mean_frequency_cm-1": 164, "mean_frequency_by_element_cm-1": {"Ta": 126, "Zn": 184}, "debye_temperature_of_the_mean_frequency_K": 315, "widest_gap_cm-1": 0, "zero_point_energy_meV_per_atom": 30.6, "vibrational_free_energy_meV_per_atom": {"50 K": 30, "100 K": 27, "200 K": 9, "298 K": -20, "600 K": -153, "1000 K": -388}, "vibrational_entropy_J_per_K_mol_atoms": {"50 K": 2.5, "100 K": 10.4, "200 K": 23.9, "298 K": 33.0, "600 K": 49.9, "1000 K": 62.5}, "isochoric_heat_capacity_J_per_K_mol_atoms": {"50 K": 6.6, "100 K": 16.0, "200 K": 22.0, "298 K": 23.5, "600 K": 24.6, "1000 K": 24.8}, "isochoric_specific_heat_at_298_K_J_per_g_K": 0.227, "mean_on_site_force_constant_N_per_m": {"Ta": 177, "Zn": 143}, "rms_displacement_along_one_axis_at_298_K_Å": {"Ta": 0.058, "Zn": 0.071}, "rms_displacement_along_one_axis_at_0_K_Å": {"Ta": 0.028, "Zn": 0.04}, "rms_displacement_by_axis_at_298_K_Å": {"Ta": {"c": 0.057, "perpendicular to c": 0.058}, "Zn": {"c": 0.072, "perpendicular to c": 0.071}}}, "structure": {"cell": {"a": 5.01, "c": 8.03}, "sites": [["Ta", "4f", "1/3", "2/3", 0.0679], ["Zn", "2a", 0, 0, 0], ["Zn", "6h", 0.8276, 0.6552, 0.25]], "relaxed_in": "r²SCAN", "starting_structure": "a calculated one from the Materials Project"}, "ground_state": {"method": "r²SCAN", "program": "dft", "energy_above_hull_meV_per_atom": 0, "magnetic_order": "none"}, "notes_on_the_results": {"notes": ["The zone's boundary is listed only where a wave doubles the cell. The softest mode there has 60% of its kinetic energy on Ta and 40% on Zn, and moves the atoms mostly perpendicular to c.", "The spectrum has no gap wider than 6 cm⁻¹."]}, "run_times": {"this_property": ["r²SCAN single point (12 atoms, 600 k-points): 26 s on 4 vCPUs (Intel Xeon).", "r²SCAN single point, 22 runs: from 20 s (12 atoms, 600 k-points) to 3.7 min (24 atoms, 300 k-points) on 16 vCPUs, summing to 43 min.", "phonopy, phonon spectrum and thermal properties from given force constants (12 atoms): 1 s on 4 vCPUs (AMD EPYC).", "phonopy, phonon density of states from given force constants (12 atoms): 1 s on 4 vCPUs (AMD EPYC).", "phonopy, phonon dispersion from given force constants (12 atoms): 1 s on 4 vCPUs (AMD EPYC).", "Together these used 11 vCPU-hours."]}}